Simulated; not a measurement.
{"material": "amorphous SiO₂/largely crystalline HfO₂ with an oxide layer of 50% Ba and 50% Bi", "family": "dipole layers between amorphous silica and largely crystalline hafnia", "design": {"dopant": "Ba", "codopant": "Bi", "share": 50}, "added_cations_1e14_per_cm2": {"Ba": 3.63, "Bi": 3.63}, "method": "Learned potentials made this structure. NEP89 quenched the two films, and PET-MAD relaxed them, and then, with every mass set to 25 u, melted the middle of the stack at 5000 K, held it at 3200 K for 4.5 ps, cooled it to 1400 K in 9 ps and then to 100 K, and relaxed it. r²SCAN at 500 eV (PAW, Γ point, dipole correction) then relaxed it for up to 12 steps, towards 0.12 eV/Å. Atoms tagged 0 stayed where the potentials put them, and those tagged 2 moved as one body. The undoped stacks' and crystalline oxides' values were calculated beforehand in the DFT code, with the same PAW files. A threshold shift is the vacuum step of a blank, which is the same stack with a layer of HfO₂, less this stack's.", "check_against_measurements": "This method missed its check: for six elements, differences between mean shifts were 0.32 V off, where 0.25 was allowed and predicting no change gives 0.44. That supports a large change's direction, and not its size. The other quantities are unchecked. No measured shift was compared for Ba. No measured shift was compared for Bi.", "limits": "There is no silicon channel, gate metal or fixed charge, and the layer was put at the interface by hand. The potentials have no explicit long-range electrostatics. PET-MAD's energies favour large dipoles more than r²SCAN's do, so it probably exaggerates differences between layers. The slab's free faces can set its gap. The melt's height is fixed by an assumed volume for each oxide, which the added thickness mostly repeats.", "note": "This is one small glass. Its step scatters from glass to glass by 0.6 to 1.2 V, depending on the layer, so only the mean of many is a prediction. A state's shares are as the DFT code divides it among the atoms, and another division would give other shares.", "zero_of_the_shifts": "The blank only adds HfO₂ to HfO₂, which should shift nothing, yet its vacuum step lies 0.26 ± 0.05 V from that of the stack with no layer, for an unknown cause. So the zero of these shifts is unsure by about that much, and those from the blank were mostly more negative than the measured ones.", "threshold_shift_of_all_cells_V": {"mean": -1.156, "standard_error": 0.077, "cells": 127, "mean_from_the_stack_with_no_layer": -0.893}, "r2SCAN": {"vacuum_step_hafnia_less_silica_eV": 0.247, "slab_gap_eV": 2.967, "highest_filled_state_shares": {"O": 0.93, "Si": 0.0, "Hf": 0.04, "Bi": 0.0, "Ba": 0.03}, "lowest_empty_state_shares": {"O": 0.46, "Si": 0.05, "Hf": 0.0, "Bi": 0.45, "Ba": 0.03}, "threshold_shift_V": -1.87, "largest_force_left_eV_per_angstrom": 0.109, "dopants": {"Ba": {"effective_coordination_number": 4.49, "oxygen_bond_angstrom": 2.662, "share_of_its_oxygens_on_Si": 0.47, "share_of_its_oxygens_on_Hf": 0.6}, "Bi": {"effective_coordination_number": 3.01, "oxygen_bond_angstrom": 2.123, "share_of_its_oxygens_on_Si": 0.58, "share_of_its_oxygens_on_Hf": 0.33}}, "Si_O_Si_bridges": 42, "oxygens_on_one_Si": 12, "O_O_bonds": 0}, "structure_from_the_learned_potentials": {"cell_angstrom": [10.5, 10.5, 30.0], "elements": "O Si O Si O O O Si Si Si Si O O O O O O O Si O O O O O O O O Si Si O O O Si Si Si Si O O O O O Si O Si Si O O Si O O O Si Si Si O O Si O O O O O O O O O O Si Si O O Si O O O O Hf O Hf O Hf O O O O O O O Hf O O O O Hf O Hf Hf Hf Hf Hf O O O O O O O O Hf Hf O O O O O O O O Hf Hf O O Hf O Hf O O Hf O Hf O Hf O O Hf O Hf O Hf Hf O Hf O O Bi Bi O O O O O Ba O Ba Bi O O Ba O Ba O Bi", "tags": "111000110111011110001100110111010010110011110001111000000001000001000001122112111111121221121221221122221211112111222112122222222112112122121122111111111111111111", "positions_angstrom": [[3.079, 8.294, 14.825], [6.216, 3.501, 12.96], [6.251, 2.898, 9.647], [8.991, 2.382, 6.558], [5.299, 9.043, 7.457], [9.316, 6.219, 5.472], [5.618, 10.204, 11.398], [1.392, 10.493, 12.228], [4.609, 7.704, 8.04], [0.723, 5.35, 10.553], [5.839, 4.389, 10.198], [2.079, 0.787, 10.964], [9.418, 9.768, 7.82], [8.639, 7.494, 15.782], [7.104, 5.388, 9.976], [1.551, 6.775, 10.361], [1.841, 9.335, 9.322], [3.86, 3.095, 8.346], [1.38, 1.75, 6.917], [6.755, 5.609, 5.465], [7.776, 3.656, 12.505], [4.729, 7.991, 9.701], [10.026, 8.776, 5.471], [5.055, 3.831, 6.206], [4.464, 5.08, 9.629], [8.289, 1.35, 10.424], [8.08, 2.36, 7.912], [5.219, 8.537, 11.195], [7.577, 7.778, 16.971], [6.52, 7.83, 11.774], [10.437, 7.407, 7.67], [1.335, 8.887, 11.932], [5.292, 5.45, 6.138], [2.692, 6.386, 6.489], [2.389, 0.387, 9.403], [8.342, 5.941, 9.098], [3.924, 8.456, 12.232], [9.787, 5.528, 9.761], [0.071, 2.704, 6.83], [8.96, 0.892, 5.854], [1.847, 4.32, 9.896], [5.865, 0.392, 12.888], [0.33, 4.999, 12.075], [1.24, 8.328, 10.436], [9.948, 10.167, 6.321], [8.339, 5.241, 7.657], [8.464, 3.611, 5.639], [7.305, 1.731, 9.182], [2.436, 10.483, 13.475], [7.443, 0.214, 13.29], [5.452, 4.299, 11.76], [4.161, 2.634, 6.823], [5.199, 0.071, 7.972], [8.218, 5.172, 6.038], [0.951, 0.298, 6.319], [2.693, 2.35, 6.152], [10.4, 7.28, 6.039], [2.547, 5.174, 7.582], [3.906, 0.121, 8.95], [10.141, 8.579, 10.157], [8.208, 7.57, 8.939], [5.4, 6.366, 7.505], [3.919, 6.022, 5.455], [6.625, 0.3, 8.68], [1.715, 1.569, 8.48], [5.97, 4.344, 14.289], [4.995, 1.237, 6.846], [9.597, 8.398, 8.67], [3.162, 4.442, 8.91], [3.12, 7.67, 7.383], [1.366, 6.71, 5.637], [3.57, 9.243, 13.635], [2.657, 4.545, 18.776], [1.824, 9.726, 24.541], [1.825, 6.228, 24.545], [8.132, 7.632, 18.552], [3.971, 4.473, 20.412], [1.822, 2.726, 24.541], [6.625, 9.808, 19.085], [2.886, 6.242, 20.633], [4.063, 0.969, 20.422], [6.546, 2.831, 17.033], [0.168, 6.215, 20.8], [5.378, 6.192, 20.891], [0.117, 4.452, 18.845], [4.229, 4.478, 22.532], [5.36, 4.528, 18.924], [9.478, 4.484, 22.53], [2.974, 7.977, 24.117], [5.398, 9.788, 20.873], [0.118, 9.702, 20.882], [9.482, 7.976, 22.532], [0.183, 8.018, 18.929], [2.971, 0.976, 24.114], [6.75, 0.979, 22.728], [1.5, 6.289, 19.09], [0.388, 9.726, 23.012], [5.639, 6.228, 23.016], [4.029, 7.997, 20.425], [9.302, 7.926, 20.385], [9.475, 0.983, 22.529], [1.504, 4.478, 22.727], [9.515, 9.73, 24.48], [9.513, 2.731, 24.481], [8.108, 6.251, 20.683], [9.517, 6.228, 24.487], [7.914, 4.523, 18.826], [2.777, 0.807, 18.718], [1.409, 9.676, 19.242], [9.261, 4.456, 20.416], [6.754, 4.479, 22.726], [5.409, 0.937, 18.887], [0.142, 2.772, 20.843], [2.848, 2.682, 20.499], [4.225, 0.978, 22.531], [7.076, 6.228, 24.544], [4.266, 9.729, 24.489], [2.691, 8.01, 18.862], [6.675, 2.733, 19.016], [8.22, 0.978, 24.113], [2.859, 9.757, 20.689], [4.266, 6.226, 24.485], [8.225, 7.977, 24.116], [1.509, 7.977, 22.725], [2.971, 4.476, 24.115], [7.072, 2.73, 24.542], [6.756, 7.976, 22.727], [5.635, 2.729, 23.015], [7.075, 9.727, 24.542], [9.265, 0.996, 20.359], [8.13, 9.646, 20.425], [5.637, 9.727, 23.016], [7.94, 1.007, 18.706], [5.544, 8.002, 19.07], [0.386, 2.728, 23.012], [8.136, 2.714, 20.568], [8.223, 4.478, 24.115], [1.5, 0.977, 22.725], [1.406, 2.794, 19.062], [0.388, 6.229, 23.016], [5.368, 2.718, 20.826], [6.648, 6.178, 19.239], [4.231, 7.984, 22.534], [4.262, 2.728, 24.484], [8.512, 10.099, 11.556], [2.806, 0.857, 16.631], [9.553, 3.247, 14.737], [1.383, 9.784, 16.981], [5.594, 1.98, 12.983], [6.989, 9.308, 17.035], [4.936, 10.104, 13.977], [8.016, 1.133, 16.013], [1.708, 2.53, 16.992], [9.372, 4.894, 16.632], [1.055, 8.07, 15.726], [0.228, 0.989, 18.975], [1.31, 6.43, 16.928], [4.667, 4.648, 16.465], [6.549, 6.482, 17.008], [7.419, 6.384, 13.522], [10.368, 0.452, 12.508], [9.81, 3.095, 12.737]]}, "structure_after_r2SCAN": {"cell_angstrom": [10.5, 10.5, 30.0], "elements": "O Si O Si O O O Si Si Si Si O O O O O O O Si O O O O O O O O Si Si O O O Si Si Si Si O O O O O Si O Si Si O O Si O O O Si Si Si O O Si O O O O O O O O O O Si Si O O Si O O O O Hf O Hf O Hf O O O O O O O Hf O O O O Hf O Hf Hf Hf Hf Hf O O O O O O O O Hf Hf O O O O O O O O Hf Hf O O Hf O Hf O O Hf O Hf O Hf O O Hf O Hf O Hf Hf O Hf O O Bi Bi O O O O O Ba O Ba Bi O O Ba O Ba O Bi", "tags": "111000110111011110001100110111010010110011110001111000000001000001000001122112111111121221121221221122221211112111222112122222222112112122121122111111111111111111", "positions_angstrom": [[3.439, 8.194, 14.727], [6.299, 3.58, 12.943], [6.254, 2.889, 9.616], [8.991, 2.382, 6.558], [5.299, 9.043, 7.457], [9.316, 6.219, 5.472], [5.774, 10.263, 11.363], [1.498, 10.437, 12.24], [4.609, 7.704, 8.04], [0.75, 5.372, 10.499], [5.845, 4.377, 10.172], [2.148, 0.768, 10.973], [9.418, 9.768, 7.82], [9.26, 7.466, 15.548], [7.099, 5.379, 9.942], [1.593, 6.774, 10.246], [1.819, 9.364, 9.265], [3.86, 3.095, 8.346], [1.38, 1.75, 6.917], [6.755, 5.609, 5.465], [7.872, 3.782, 12.561], [4.825, 7.998, 9.681], [10.026, 8.776, 5.471], [5.055, 3.831, 6.206], [4.465, 5.08, 9.615], [8.309, 1.34, 10.412], [8.08, 2.36, 7.912], [5.393, 8.583, 11.143], [8.219, 7.766, 16.758], [6.726, 7.916, 11.705], [10.437, 7.407, 7.67], [1.448, 8.844, 11.874], [5.292, 5.45, 6.138], [2.692, 6.386, 6.489], [2.397, 0.396, 9.405], [8.342, 5.941, 9.098], [4.095, 8.489, 12.147], [9.793, 5.531, 9.742], [0.071, 2.704, 6.83], [8.96, 0.892, 5.854], [1.841, 4.298, 9.869], [6.008, 0.459, 12.857], [0.391, 5.05, 12.028], [1.28, 8.324, 10.379], [9.948, 10.167, 6.321], [8.339, 5.241, 7.657], [8.464, 3.611, 5.639], [7.316, 1.719, 9.188], [2.57, 10.396, 13.461], [7.582, 0.28, 13.264], [5.481, 4.273, 11.72], [4.161, 2.634, 6.823], [5.199, 0.071, 7.972], [8.218, 5.172, 6.038], [0.951, 0.298, 6.319], [2.693, 2.35, 6.152], [10.4, 7.28, 6.039], [2.547, 5.174, 7.582], [3.906, 0.121, 8.95], [10.17, 8.54, 10.147], [8.208, 7.57, 8.939], [5.4, 6.366, 7.505], [3.919, 6.022, 5.455], [6.625, 0.3, 8.68], [1.715, 1.569, 8.48], [5.991, 4.465, 14.22], [4.995, 1.237, 6.846], [9.597, 8.398, 8.67], [3.162, 4.442, 8.91], [3.12, 7.67, 7.383], [1.366, 6.71, 5.637], [3.777, 9.226, 13.571], [3.325, 4.551, 18.611], [2.527, 9.744, 24.32], [2.528, 6.247, 24.324], [8.829, 7.574, 18.294], [4.66, 4.491, 20.23], [2.526, 2.744, 24.32], [7.288, 9.842, 18.863], [3.576, 6.266, 20.435], [4.755, 1.001, 20.211], [7.175, 2.853, 16.814], [0.85, 6.253, 20.581], [6.07, 6.211, 20.669], [0.788, 4.47, 18.653], [4.932, 4.497, 22.311], [6.021, 4.551, 18.719], [10.182, 4.502, 22.31], [3.678, 7.995, 23.896], [6.1, 9.818, 20.642], [0.804, 9.71, 20.654], [10.186, 7.994, 22.311], [0.858, 8.05, 18.664], [3.674, 0.995, 23.893], [7.453, 0.997, 22.507], [2.17, 6.301, 18.921], [1.092, 9.745, 22.791], [6.343, 6.246, 22.795], [4.723, 8.018, 20.209], [9.987, 7.937, 20.159], [10.179, 1.001, 22.308], [2.207, 4.497, 22.506], [10.218, 9.749, 24.259], [10.216, 2.749, 24.26], [8.784, 6.27, 20.458], [10.22, 6.246, 24.266], [8.586, 4.536, 18.592], [3.425, 0.905, 18.518], [2.1, 9.708, 19.037], [9.927, 4.472, 20.202], [7.457, 4.498, 22.505], [6.058, 0.948, 18.633], [0.824, 2.793, 20.632], [3.532, 2.703, 20.333], [4.928, 0.996, 22.31], [7.779, 6.246, 24.324], [4.969, 9.747, 24.268], [3.37, 8.021, 18.654], [7.341, 2.757, 18.778], [8.924, 0.997, 23.892], [3.561, 9.786, 20.461], [4.969, 6.244, 24.264], [8.928, 7.996, 23.895], [2.212, 7.996, 22.504], [3.675, 4.494, 23.894], [7.776, 2.748, 24.322], [7.459, 7.995, 22.506], [6.339, 2.748, 22.794], [7.778, 9.745, 24.321], [9.934, 1.004, 20.145], [8.819, 9.642, 20.17], [6.34, 9.745, 22.795], [8.602, 1.025, 18.485], [6.237, 8.016, 18.853], [1.089, 2.747, 22.791], [8.82, 2.732, 20.335], [8.926, 4.497, 23.894], [2.203, 0.996, 22.504], [2.078, 2.806, 18.91], [1.091, 6.247, 22.795], [6.063, 2.731, 20.592], [7.32, 6.18, 19.013], [4.934, 8.002, 22.313], [4.966, 2.746, 24.263], [8.592, 10.077, 11.558], [3.418, 0.944, 16.427], [9.949, 3.162, 14.498], [2.043, 9.852, 16.838], [5.728, 2.037, 12.976], [7.656, 9.301, 16.818], [5.093, 10.143, 13.92], [8.579, 1.132, 15.804], [2.341, 2.636, 16.785], [10.06, 4.836, 16.425], [1.512, 8.068, 15.752], [0.893, 1.018, 18.775], [1.991, 6.344, 16.77], [4.91, 4.726, 16.444], [7.151, 6.51, 16.737], [7.521, 6.464, 13.682], [10.481, 0.399, 12.535], [9.904, 3.112, 12.502]]}, "run_times": ["melt and quench of 2 cells with the learned potential PET-MAD, 64 runs (162 atoms): 2,281 to 5,493 s each on 4 vCPUs (AMD EPYC, Intel Xeon).", "r²SCAN relaxation, 128 runs (162 atoms): 98 to 1,058 s each on 16 vCPUs (AMD EPYC, Intel Xeon).", "HSE06 single point, 4 runs (162 atoms): 398 to 1,083 s each on 16 vCPUs (AMD EPYC, Intel Xeon)."]}